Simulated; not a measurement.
{"formula": "BaCaF4", "space_group": "P4/mmm", "property": "Bader charges", "method": {"name": "r²SCAN, with Bader's analysis of the density", "program": "our DFT code", "known_error": "In our tests on over 100 crystals, our DFT code's and VASP's mean charges of an element differed by 0.01 e in the median, and by about 0.3 e at most, in perchlorates, where our DFT code's match a calculation with all the electrons."}, "notes": ["A Bader charge is not an oxidation state: in a salt it's usually smaller, and in an alloy it also counts how the atoms share the space.", "Our own script averages the atoms' charges, and gives any maximum of the density on a bond between two like atoms of a non-metal or metalloid to those atoms.", "The remaining notes are on the crystal's structure and ground state.", "The gap of a halide in r²SCAN is typically 25 to 35% too narrow, by our tests."], "structure": {"cell": {"a": 4.072, "c": 5.965}, "sites": [["Ba", "1a", 0, 0, 0], ["Ca", "1d", 0.5, 0.5, 0.5], ["F", "4i", 0, 0.5, 0.2772]], "relaxed_in": "r²SCAN", "starting_structure": "a calculated one from the Alexandria database"}, "values": {"mean_charges_e": {"Ba": 1.7, "Ca": 1.72, "F": -0.85}, "mean_basin_volumes_Å3": {"Ba": 23.2, "Ca": 12.2, "F": 15.5}}, "ground_state": {"method": "r²SCAN", "program": "our DFT code", "energy_above_hull_meV_per_atom": 63, "magnetic_order": "none"}, "run_times": {"this_property": ["Our DFT code, r²SCAN single point with Bader charges (6 atoms, 392 k-points): 6 s on 4 vCPUs (AMD EPYC)."]}}